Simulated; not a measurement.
{"formula": "SnGeSi2", "space_group": "I-42d", "property": "elastic stiffness", "method": {"name": "r²SCAN, from the stresses under strains of about 1% with the atoms relaxed, at 0 K", "program": "dft", "known_error": "In our tests of r²SCAN on semiconductors and insulators without moments, the bulk modulus was typically 6% from the measured one (167 crystals), and the shear modulus 4%, mostly too high (57)."}, "notes": ["The constants are the independent ones, in Voigt's notation, with x along a and y in the plane of a and b.", "The first three moduli are a polycrystal's, as Hill's means of Reuss's and Voigt's bounds, and they give the sound speeds and the Debye temperature. The hydrostatic bulk modulus is a single crystal's, in the limit of zero pressure. The minimum conductivity is Cahill's estimate of what vibrations alone would carry in the same solid fully disordered, at high temperature, and isn't the crystal's.", "An elastically stable crystal can still have unstable vibrations.", "The values leave out spin–orbit coupling."], "structure": {"cell": {"a": 5.788, "c": 11.509}, "sites": [["Sn", "4a", 0, 0, 0], ["Ge", "4b", 0, 0, 0.5], ["Si", "8d", 0.2765, 0.25, 0.125]], "relaxed_in": "r²SCAN", "starting_structure": "a calculated one from the Alexandria database"}, "values": {"bulk_modulus_GPa": 72.7, "shear_modulus_GPa": 51.5, "young_modulus_GPa": 125, "poisson_ratio": 0.21, "elastically_stable": true, "elastic_constants_GPa": {"C11": 124, "C12": 47.0, "C13": 47.4, "C33": 122, "C44": 62.9, "C66": 62.8}, "density_g_per_cm3": 4.26, "hydrostatic_bulk_modulus_GPa": 72.7, "bulk_modulus_bounds_GPa": [72.7, 72.7], "shear_modulus_bounds_GPa": [49.9, 53.0], "universal_anisotropy_index": 0.31, "bulk_over_shear_modulus": 1.41, "young_moduli_along_x_y_z_GPa": [98.2, 98.2, 95.9], "linear_compressibilities_along_x_y_z_per_TPa": [4.55, 4.55, 4.66], "longitudinal_sound_speed_km_per_s": 5.76, "transverse_sound_speed_km_per_s": 3.47, "mean_sound_speed_km_per_s": 3.84, "debye_temperature_K": 396, "minimum_lattice_thermal_conductivity_W_per_m_K": 0.85}, "ground_state": {"method": "r²SCAN", "program": "dft", "energy_above_hull_meV_per_atom": 99, "magnetic_order": "none"}, "notes_on_the_results": {"notes": ["The remaining notes are on the crystal's structure and ground state.", "At its size, the gap in r²SCAN is typically 20 to 40% too narrow, by our tests, and can be under half the real one."]}, "run_times": {"this_property": ["r²SCAN relaxation in a fixed cell for the elastic constants, 3 runs (8 atoms, 245 k-points, 4 steps): 25 to 78 s each on 4 vCPUs, summing to 2.3 min.", "r²SCAN relaxation in a fixed cell for the elastic constants (8 atoms, 245 k-points, 4 steps): 9 s on 16 vCPUs (AMD EPYC).", "Together these used 12 vCPU-minutes."]}}